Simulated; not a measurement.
{"formula": "C15H17BrO3S", "space_group": "P-1", "property": "effective masses", "method": {"name": "r²SCAN+rVV10 without spin–orbit coupling or phonons, as the bare bands' conductivity masses, averaged over each edge's carriers at 300 K", "program": "The DFT code and BoltzTraP2 26.3.1"}, "notes": ["A carrier's mass is the harmonic mean over directions.", "The distance to the next band is the least at one k-point, among the states within 0.1 eV of the edge.", "A density-of-states mass gives the effective density of states at 300 K, and can lie under the conductivity mass where a band isn't parabolic.", "Values are capped at 50 mₑ. A heavier mass is only rough, and the interpolation's noise can make it far too light.", "Coordinates of k are in the reciprocal axes of the conventional cell.", "The remaining notes are on the crystal's structure and ground state.", "In a crystal of molecules, the gap in r²SCAN+rVV10 was typically 35 to 45% narrower than by G₀W₀ in our tests."], "structure": {"cell": {"a": 6.221, "b": 8.067, "c": 14.271, "alpha": 98.03, "beta": 97.26, "gamma": 95.71}, "sites": [["C", "2i", 0.0092, 0.2018, 0.4073], ["C", "2i", 0.052, 0.7351, 0.0972], ["C", "2i", 0.0485, 0.0194, 0.3764], ["C", "2i", 0.0741, 0.7136, 0.1964], ["C", "2i", 0.0941, 0.803, 0.9442], ["C", "2i", 0.1099, 0.2839, 0.0951], ["C", "2i", 0.1109, 0.3831, 0.791], ["C", "2i", 0.1512, 0.3527, 0.943], ["C", "2i", 0.1805, 0.8151, 0.0395], ["C", "2i", 0.1873, 0.45, 0.7088], ["C", "2i", 0.2162, 0.3094, 0.4594], ["C", "2i", 0.2377, 0.3649, 0.0379], ["C", "2i", 0.2347, 0.0155, 0.3165], ["C", "2i", 0.3999, 0.3034, 0.3983], ["C", "2i", 0.4437, 0.122, 0.3685], ["H", "2i", 0.0494, 0.7454, 0.6565], ["H", "2i", 0.0564, 0.4318, 0.6488], ["H", "2i", 0.1005, 0.0539, 0.6639], ["H", "2i", 0.0944, 0.9603, 0.4393], ["H", "2i", 0.1203, 0.7947, 0.5475], ["H", "2i", 0.1681, 0.2904, 0.1704], ["H", "2i", 0.186, 0.0581, 0.2479], ["H", "2i", 0.1835, 0.4398, 0.4784], ["H", "2i", 0.2453, 0.5841, 0.7295], ["H", "2i", 0.2688, 0.2633, 0.5263], ["H", "2i", 0.3251, 0.3868, 0.6879], ["H", "2i", 0.3399, 0.8823, 0.0674], ["H", "2i", 0.3561, 0.3618, 0.3346], ["H", "2i", 0.3952, 0.4346, 0.0672], ["H", "2i", 0.4289, 0.8825, 0.6775], ["H", "2i", 0.4507, 0.623, 0.5627], ["H", "2i", 0.5017, 0.0687, 0.4323], ["O", "2i", 0.2477, 0.4247, 0.875], ["O", "2i", 0.3011, 0.7165, 0.364], ["O", "2i", 0.4841, 0.815, 0.233], ["S", "2i", 0.2935, 0.804, 0.2818], ["Br", "2i", 0.2625, 0.913, 0.8631]], "relaxed_in": "r²SCAN+rVV10", "starting_structure": "a measured one from the Crystallography Open Database"}, "values": {"electron_mass_mₑ": 5.5, "electron_masses_by_direction_mₑ": {"at 9° from b": 2.4, "at 12° from the normal to the bc plane": 8.1, "normal to the ab plane": "over 50"}, "electron_density_of_states_mass_mₑ": 4.8, "effective_density_of_conduction_states_at_300_K_per_cm3": 2.6e+20, "conduction_bottom_at": "zone-boundary point k = (0.5, 0, −0.5)", "distance_to_the_next_conduction_band_eV": 0.22, "hole_mass_mₑ": 6.9, "hole_masses_by_direction_mₑ": {"at 2° from b": 2.4, "at 8° from a": "over 50", "normal to the ab plane": "over 50"}, "hole_density_of_states_mass_mₑ": 8.4, "effective_density_of_valence_states_at_300_K_per_cm3": 6.1e+20, "valence_top_at": "zone-boundary point k = (0.5, 0, 0)", "distance_to_the_next_valence_band_eV": 0.18}, "ground_state": {"method": "r²SCAN+rVV10", "program": "dft", "energy_above_hull_meV_per_atom": 179, "magnetic_order": "none"}, "notes_on_the_results": {"notes": ["Electrons, whose edge lies at the zone-boundary point k = (0.5, 0, −0.5): 2.42 mₑ at 9° from b, 8.11 at 12° from the normal to the bc plane and 82 normal to the ab plane, with a harmonic mean of 5.47. Their density-of-states mass, with all bands and valleys, is 4.80 mₑ. At the edge's own wavevector, the next band lies 0.42 eV higher. Among the states within 0.1 eV of the edge, that vertical distance falls to about 0.22 eV.", "The valence band comes within 0.02 eV of its top at the zone-boundary point k = (0.5, 0, −0.5) too.", "Holes, whose edge lies at the zone-boundary point k = (0.5, 0, 0): 2.38 mₑ at 2° from b, 61 at 8° from a and 2900 normal to the ab plane, with a harmonic mean of 6.87. Their band comes within 0.02 eV of that edge at the zone-boundary point k = (0.5, 0, −0.5), where the gap counts as direct. Their density-of-states mass, with all bands and valleys, is 8.37 mₑ. At the edge's own wavevector, the next band lies 0.38 eV lower. Among the states within 0.1 eV of the edge, that vertical distance falls to about 0.18 eV."], "on_the_method": {"known_error": "We have no test on crystals of molecules or on bands as narrow as its electrons' and holes', whose masses depend strongly on the functional, and whose real carriers often hop as small polarons."}}, "run_times": {"this_property": ["r²SCAN+rVV10 single point with band energies, 5 runs (74 atoms, 18 k-points): from 9 s (bands at 1 k-point) to 2.0 min (bands at 320 k-points) on 16 vCPUs, summing to 4.5 min.", "BoltzTraP2, band interpolation and Boltzmann transport (74 atoms, 5 bands, 314 irreducible k-points): 2 s on 4 vCPUs (AMD EPYC).", "Together these used 73 vCPU-minutes."]}}